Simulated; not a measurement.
{"material": "amorphous Zr₂₉Y₂₇Cu₂₂Ti₂₂", "nominal_atomic_percent": {"Cu": 22.0, "Ti": 22.0, "Y": 27.0, "Zr": 29.0}, "how_its_cells_were_made": "The learned potential PET-MAD-S 1.6 cooled 6 melts of about 100 atoms (starting temperature 1700 to 2000 K) at 13 to 16 K/ps, with its pressure corrected to DFT's, to 45% of their starting temperature, and then to 300 K in a few ps. VASP, in r²SCAN at one k-point, without spin, then relaxed each glass's atoms and volume at 0 K. So fast a quench leaves more disorder than a real glass has, and the composition may really crystallise or unmix.", "cell": "Number 6 of 6. One cell's values scatter about the glass's.", "atoms_in_the_cell": {"Cu": 22, "Ti": 22, "Y": 28, "Zr": 29}, "structure": {"method": "A learned potential's quench, relaxed in r²SCAN by VASP.", "cubic_cell_side_angstrom": 13.061, "positions_angstrom": {"Cu": [[7.27, 1.22, 12.26], [2.26, 11.76, 3.23], [3.05, 7.05, 9.39], [3.42, 2.46, 2.11], [12.98, 5.63, 4.69], [3.38, 7.15, 4.83], [3.21, 6.65, 1.94], [11.35, 10.11, 8.83], [6.64, 8.44, 8.88], [12.79, 4.63, 8.77], [5.69, 12.55, 11.19], [2.16, 2.06, 11.81], [12.8, 12.18, 9.51], [3.11, 12.91, 5.33], [6.88, 9.55, 1.18], [1.31, 1.67, 9.43], [1.2, 7.46, 0.75], [3.6, 8.13, 7.27], [7.15, 8.04, 3.09], [11.43, 8.84, 11.03], [9.04, 10.75, 2.05], [3.61, 11.34, 7.6]], "Ti": [[12.92, 11.52, 4.21], [0.78, 2.31, 0.91], [11.44, 9.51, 2.82], [11.95, 8.43, 0.38], [9.61, 9.92, 4.61], [9.61, 12.55, 8.85], [12.43, 3.32, 3.11], [5.48, 12.28, 5.71], [11.72, 11.29, 0.71], [8.31, 12.11, 11.26], [8.48, 7.15, 11.08], [11.16, 3.39, 0.57], [9.28, 7.95, 1.63], [11.01, 11.47, 11.01], [1.14, 7.62, 3.41], [12.42, 0.44, 2.32], [6.94, 3.54, 8.57], [6.88, 1.26, 6.78], [12.83, 0.44, 11.87], [7.81, 1.41, 9.58], [10.27, 12.25, 3.64], [8.41, 12.02, 6.2]], "Y": [[12.2, 8.43, 5.72], [4.18, 10.97, 13.01], [2.26, 4.64, 3.57], [1.0, 9.55, 8.65], [6.61, 2.64, 1.75], [6.07, 8.6, 6.1], [10.93, 4.62, 6.38], [1.08, 12.71, 7.11], [9.04, 6.83, 4.69], [2.69, 4.08, 9.82], [5.69, 5.77, 3.39], [5.63, 6.18, 10.3], [6.36, 11.59, 8.62], [1.48, 6.37, 7.02], [7.93, 4.0, 11.89], [4.77, 5.28, 7.01], [4.7, 2.35, 4.72], [4.09, 1.35, 7.86], [3.94, 4.45, 0.13], [4.37, 9.01, 2.65], [2.6, 9.95, 5.38], [1.08, 3.09, 6.61], [3.46, 7.85, 12.31], [9.53, 2.75, 3.72], [11.1, 7.15, 8.91], [0.65, 6.72, 10.91], [9.71, 0.7, 0.95], [2.72, 12.58, 10.43]], "Zr": [[6.95, 10.57, 3.84], [11.25, 11.42, 6.6], [8.17, 6.19, 7.93], [6.97, 12.21, 0.94], [0.5, 4.96, 0.68], [5.3, 2.16, 10.73], [9.3, 9.69, 12.64], [1.7, 12.72, 0.72], [11.88, 1.01, 5.21], [7.48, 4.02, 5.77], [1.1, 9.89, 1.78], [9.16, 9.16, 7.03], [11.9, 1.59, 8.65], [1.54, 1.29, 3.74], [4.09, 9.51, 9.49], [10.76, 5.9, 12.41], [9.96, 4.11, 9.45], [8.86, 5.17, 1.76], [10.22, 1.52, 11.07], [11.56, 6.41, 2.5], [12.68, 3.44, 11.11], [4.34, 1.05, 0.15], [6.49, 9.36, 11.53], [8.8, 9.77, 9.72], [9.39, 1.9, 7.03], [0.66, 10.42, 11.86], [7.45, 0.33, 3.9], [6.61, 6.88, 0.38], [4.7, 12.58, 2.84]]}}, "density": {"method": "The volume that VASP's r²SCAN gave after the learned potential's quench.", "known_error": "Against 31 measured amorphous metals it was 3% high on average, and its root-mean-square error in a change was 9%.", "g_per_cm3": 5.65}, "resistivity": {"method": "Calculated by the Kubo–Greenwood formula, in r²SCAN without spin, by our plane-wave PAW DFT code, at 500 eV on a shifted 3×3×3 mesh. The formula's delta function is broadened to a half-width of 0.1 eV at 1/e of its height. The conductivity is averaged over the axes. The structure is VASP's relaxed one, with no thermal motion, so the temperature enters only by the Fermi function. Spin–orbit coupling, localisation beyond the cell, and a real sample's impurities, voids and surfaces are left out.", "known_error": "It narrowly missed our bar on 93 measured amorphous metals with under 40% of Mn, Fe and Co. It was about 10% low on average, and the root-mean-square error of the logarithm was 26% (32% among films), against 53% for one constant. By a split made afterwards, the 71 that are based on transition metals give 21% against 28%, with 83% of clearly different pairs in the right order, where our bar is 85%. All ten that measure over 300 µΩ cm came out at 0.4 to 0.7 of that. Only one of the 93 held nitrogen, and none was a boride or phosphide of an early transition metal.", "at_300_k_microohm_cm": 215.0, "at_other_broadenings_microohm_cm": {"0.05 eV": 217.0, "0.2 eV": 203.0, "0.4 eV": 190.0}, "notes_on_the_results": {"cautions": ["The ten checked alloys that were calculated at over 200 µΩ cm came out at 0.5 to 1.4 of their measured values, and mostly too low."]}}, "density_of_states": {"method": "Our sums over the same levels, in r²SCAN without spin, by our plane-wave PAW DFT code, each broadened by exp(−x²/s²) with s = 0.15 eV, and counting both spins.", "known_error": "It wasn't checked against measurements. A measured Sommerfeld coefficient is larger than the bare one, by the electrons' coupling to vibrations and spins.", "at_the_fermi_level_per_ev_and_atom": 1.0}, "run_times": ["r²SCAN ground state and Kubo–Greenwood sums in our DFT code (101 atoms): 486 s on 16 vCPUs (AMD EPYC)."]}